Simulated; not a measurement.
{"formula": "Zn2GeTe4", "space_group": "I-42m", "property": "refractive index and optical absorption", "method": {"name": "r²SCAN with spin–orbit coupling, by independent particles, with the shift that would give HSE06's gap without the coupling, and without excitons, local fields or phonons", "program": "dft", "known_error": "In our tests it missed 15 measured gaps of compounds of Tl, Pb or Bi by 0.4 eV on average, mostly too low, and eight refractive indices were 4% too high."}, "notes": ["Each transition is smeared by 0.1 eV, which limits how well an onset is placed.", "The onsets share the error of HSE06's gap. In our tests on 150 semiconductors to which it gave 1 to 4 eV, HSE06 missed the measured gap by 0.3 eV on average, and was up to about 1 eV too narrow in ionic ones.", "The remaining notes are on the crystal's structure and ground state.", "Without spin–orbit coupling, a narrow gap in r²SCAN+rVV10 of a compound of Sb, Te, Hg or Tl can be too wide as well as too narrow.", "With spin–orbit coupling a gap in r²SCAN+rVV10 is usually too narrow, so it needn't be nearer the real one than the gap without."], "values": {"refractive_index_at_long_wavelengths": 3.06, "electronic_permittivity": 9.37, "refractive_index_at_589_nm": 3.48, "birefringence_at_long_wavelengths": 0.012, "birefringence_at_589_nm": 0.005, "abbe_number": null, "onset_of_direct_absorption_at_1_per_μm_eV": 1.41, "onset_above_band_gap_eV": 0.52, "onset_of_direct_absorption_at_10_per_μm_eV": 1.87, "direct_absorption_at_589_nm_per_μm": 20, "efficiency_of_an_ideal_solar_cell_0.5_μm_thick_by_direct_absorption_percent": 17.6}, "structure": {"cell": {"a": 6.056, "c": 11.534}, "sites": [["Zn", "4d", 0, 0.5, 0.25], ["Ge", "2a", 0, 0, 0], ["Te", "8i", 0.2398, 0.2398, 0.3828]], "relaxed_in": "r²SCAN+rVV10", "starting_structure": "a calculated one, made by putting other elements into a structure from the Materials Project or the Crystallography Open Database and relaxing it with the learned potential PET-OMat"}, "ground_state": {"method": "r²SCAN+rVV10", "program": "dft", "energy_above_hull_meV_per_atom": 17, "magnetic_order": "none"}, "notes_on_the_results": {"notes": ["Every transition is moved up by 0.42 eV, which without the coupling would make the least direct gap 1.62 eV, as in HSE06. The coupling narrows r²SCAN's least direct gap by 0.26 eV, to 0.94 eV, which the shift makes 1.36 eV. It narrows r²SCAN's band gap by 0.23 eV, and the same change turns the 1.12 eV in HSE06 into 0.89 eV.", "Up to 8 eV, the mean ε₂, smoothed, has peaks of 6.2 at 2.1 eV and 14 at 4.7 eV.", "Light of 589 nm lies above the direct gap, so the index there is the real part of a complex one, which we haven't tested and which can change fast with the wavelength. The mean index doesn't rise from 656 nm to 486, where it is 3.69 and 3.05, so it has no Abbe number.", "Sunlight (AM1.5G) offers 52.1 mA/cm² above the band gap of 0.89 eV, of which a film 500 nm thick on a mirror, with no reflection at its front, absorbs 32.3 by direct transitions. With only the radiative loss of a perfect absorber with that gap, a film's efficiency would be 17.6%. With so indirect a gap a real film also absorbs with a phonon's help, as silicon does, and could be far more efficient.", "Without the coupling, by the same functional and shift, absorption would reach 1 per μm at 1.65 eV, which is 0.53 eV above its band gap of 1.12 eV; at 589 nm the absorption would be 19 per μm and the index 3.73; a film's efficiency would be 18.0%."]}, "run_times": {"this_property": ["r²SCAN single point, 2 runs (7 atoms): 7 s (200 k-points) and 8 s (75 k-points) on 4 vCPUs (AMD EPYC).", "r²SCAN single point with band energies, 2 runs (7 atoms, 5×5×5 k-mesh): 10 s (bands at 10 k-points) and 19 s (bands at 70 k-points) on 4 vCPUs (Intel Xeon 6975P-C).", "HSE06 single point with band energies (7 atoms, 75 k-points, bands at 3 k-points): 41 s on 16 vCPUs (Intel Xeon).", "r²SCAN+SOC single point with band energies (7 atoms, 75 k-points, with a search for the band edges over many further k-points): 15 s on 16 vCPUs (AMD EPYC).", "r²SCAN+SOC single point with independent-particle optics (7 atoms, 147 k-points, 9,408-point k-mesh for the optics, 76 empty bands): 22 min on 32 vCPUs (AMD EPYC).", "r²SCAN single point with independent-particle optics (7 atoms, 147 k-points, 9,408-point k-mesh for the optics, 38 empty bands): 3.9 min on 16 vCPUs (AMD EPYC).", "r²SCAN single point with independent-particle optics (7 atoms, 147 k-points, 38 empty bands): 2.0 min on 4 vCPUs (AMD EPYC).", "Together these used 13 vCPU-hours."]}}